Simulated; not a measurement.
{"formula": "MnPd3Zn12", "space_group": "P4/mmm", "property": "plasma frequency and Fermi velocity", "method": {"name": "r²SCAN", "program": "The DFT code and BoltzTraP2 26.3.1", "known_error": "In our tests on 28 metals, its plasma frequencies missed the measured ones by 13% in the median and were mostly too high, most of all in the magnets Fe and FeSn, at 1.7 and 2.6 times the measured."}, "notes": ["BoltzTraP2 interpolated the bands from 11025 irreducible k-points. The sums over the Fermi surface are at 300 K, without spin–orbit coupling. The plasma frequency is Drude's, unscreened. All electrons are taken to have one mean free path λ, which isn't calculated. Correlations that make electrons heavier are left out.", "These are the figures of the magnetic order that is given, and can change much with that order.", "The remaining notes are on the crystal's structure and ground state.", "r²SCAN can give a metal moments that are too large, or that the real one lacks, and can choose the wrong order."], "values": {"plasma_frequency_eV": 7.02, "rms_fermi_velocity_1e5_m_per_s": 9.08, "resistivity_times_mean_free_path_1e-16_ohm_m2": 10.1, "lowest_plasma_frequency_eV": 6.44, "highest_plasma_frequency_eV": 7.29, "resistivity_times_mean_free_path_along_best_axis_1e-16_ohm_m2": 9.18, "resistivity_times_mean_free_path_along_worst_axis_1e-16_ohm_m2": 12.6, "spin_polarisation_of_current_percent": 44}, "structure": {"cell": {"a": 3.819, "c": 15.213}, "sites": [["Mn", "1a", 0, 0, 0], ["Pd", "1b", 0, 0, 0.5], ["Pd", "2g", 0, 0, 0.2473], ["Zn", "1c", 0.5, 0.5, 0], ["Zn", "1d", 0.5, 0.5, 0.5], ["Zn", "2h", 0.5, 0.5, 0.2521], ["Zn", "4i", 0, 0.5, 0.1241], ["Zn", "4i", 0, 0.5, 0.3748]], "relaxed_in": "r²SCAN", "starting_structure": "a calculated one from the Alexandria database"}, "ground_state": {"method": "r²SCAN", "program": "dft", "energy_above_hull_meV_per_atom": 20, "magnetic_order": "ferromagnetic"}, "notes_on_the_results": {"notes": ["The plasma frequency is 7.29 eV in the ab plane and 6.44 along c, with a root mean square of 7.02.", "The resistivity times λ is 9.18 × 10⁻¹⁶ Ω m² in the ab plane and 12.6 along c, with a harmonic mean of 10.1.", "The mean plasma frequency is 5.95 eV for the majority spin and 3.72 eV for the minority spin, which add in squares. In these sums the two spins have 0.13 and 0.18 states per eV and atom, with root-mean-square velocities of 11.8 and 6.35 × 10⁵ m/s. With one relaxation time, the current's spin polarisation is 44%, in favour of the majority spin."]}, "run_times": {"this_property": ["r²SCAN single point with band energies, 44 runs (16 atoms, 1,296 k-points, spin-polarised): from 45 s (bands at 45 k-points) to 1.8 min (bands at 502 k-points) on 16 vCPUs (AMD EPYC), summing to 60 min.", "BoltzTraP2, band interpolation and Boltzmann transport, 5 runs (16 atoms, 21 bands): from 32 s (45 irreducible k-points) to 62 s (1,539 irreducible k-points) on 4 vCPUs (AMD EPYC), summing to 3.8 min.", "BoltzTraP2, band interpolation and Boltzmann transport, 2 runs (16 atoms, 21 bands): 3.0 min (4,075 irreducible k-points) and 12 min (11,025 irreducible k-points) on 32 vCPUs.", "Together these used 24 vCPU-hours."]}}